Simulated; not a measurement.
{"formula": "La7Fe4C9", "space_group": "C2/m", "property": "relaxed structure and formation energy", "method": {"name": "r²SCAN", "program": "dft", "known_error": "On magnetic metals in our tests, it missed measured formation enthalpies by 0.08 eV per atom and volumes by 2% on average. Its competing phases and elements may have used any of our builds. Put on one zero, their energies agreed within 0.13 meV per atom in nine of ten, but about one magnetic run in fifty ended in another state."}, "notes": ["A learned potential took the relaxation's first steps, and DFT finished it. No distortion of lower symmetry was looked for, except any that an order of spins or orbitals brings, so the crystal may be unstable against one.", "The hull is built from a list of measured and predicted phases of these elements, in the same method. Most of those were relaxed by a learned potential and then loosely by DFT, which in a few left the potential's cell as it was.", "In our tests the cohesive energies of 22 transition metals missed by 0.4 eV per atom on average, and a compound carries its elements' errors in proportion.", "The states at the Fermi level are averaged over about 0.1 eV.", "A label such as La1 counts that element's sites, in the structure's order.", "The formation energy is relative to double hcp La, ferromagnetic bcc Fe and graphite.", "Our list of phases has no other structure of this formula, so none was compared.", "r²SCAN puts the magnetic metals Cr, Fe and Co too low in energy beside many of their compounds, so one that has been made can seem unstable, most of all where that element is among its competing phases. In our tests, the formation energies of CoSb, Co₂P, Zr₂Co, HfCo₂, FeGe, FeSi and Cr₃Si lay about 0.1 to 0.2 eV per atom above measured ones, but those of Pt's alloys with Cr or Fe (CrPt₃, FePt, FePt₃ and Fe₃Pt) lay about as far below.", "r²SCAN can give a metal moments that are too large, or that the real one lacks, and can choose the wrong order."], "structure": {"cell": {"a": 11.75, "b": 5.408, "c": 11.55, "beta": 111.55}, "sites": [["La", "2a", 0, 0, 0], ["La", "4i", 0.1376, 0, 0.3169], ["La", "4i", 0.1475, 0, 0.6175], ["La", "4i", 0.3645, 0, 0.1499], ["Fe", "4i", 0.3706, 0, 0.8564], ["Fe", "4i", 0.4419, 0, 0.5712], ["C", "2b", 0, 0.5, 0], ["C", "4i", 0.1003, 0, 0.8325], ["C", "4i", 0.2203, 0, 0.862], ["C", "4i", 0.3913, 0, 0.3929], ["C", "4i", 0.395, 0, 0.709]], "relaxed_in": "r²SCAN", "before_relaxation": {"source": "a guess, made by putting other elements into another crystal's structure, and relaxing or resizing it with learned potentials", "space_group": "C2/m", "cell": {"a": 11.733, "b": 5.357, "c": 11.526, "beta": 110.7}, "sites": [["La", "2a", 0, 0, 0], ["La", "4i", 0.1335, 0, 0.3168], ["La", "4i", 0.1525, 0, 0.6173], ["La", "4i", 0.3654, 0, 0.1505], ["Fe", "4i", 0.372, 0, 0.857], ["Fe", "4i", 0.4451, 0, 0.5719], ["C", "2b", 0, 0.5, 0], ["C", "4i", 0.1007, 0, 0.8285], ["C", "4i", 0.2211, 0, 0.8592], ["C", "4i", 0.3911, 0, 0.396], ["C", "4i", 0.4001, 0, 0.7105]]}}, "values": {"formation_energy_eV_per_atom": -0.252, "energy_above_hull_meV_per_atom": 0, "cohesive_energy_eV_per_atom": 5.99, "band_gap_eV": 0.0, "states_at_fermi_level_per_eV_per_atom": 0.22, "unenhanced_sommerfeld_coefficient_mJ_per_K2_per_mol_of_atoms": 0.53, "density_g_per_cm3": 6.34, "volume_Å3_per_atom": 17.07, "magnetic_order": "antiferromagnetic", "kind_of_order_is_decided_in_this_method": true, "net_moment_μB_per_formula_unit": 0.0, "dimensions_of_bonding": 3, "is_polar": false, "nearest_neighbours_Å": {"C–C": 1.32, "Fe–C": 1.79, "La–C": 2.61}, "neighbours": {"La1": "4 C (2 at 2.61 and 2 at 2.70 Å), 4 Fe at 3.24 Å and 8 La (2 at 3.42, 4 at 3.86 and 2 at 3.99 Å) [2 more C at 3.50 Å]", "La2": "4 C (1 at 2.69, 2 at 2.73 and 1 at 2.78 Å), 5 Fe (2 at 3.28, 2 at 3.34 and 1 at 3.70 Å) and 6 La at 3.42 to 3.82 Å", "La3": "5 C (1 at 2.63, 1 at 2.70 and 3 at 2.74 Å), 6 Fe at 3.03 to 3.69 Å and 7 La at 3.43 to 3.85 Å", "La4": "8 C at 2.69 to 3.13 Å, 3 Fe (1 at 3.14, 1 at 3.19 and 1 at 3.42 Å) and 8 La at 3.82 to 4.10 Å [2 more Fe at 3.85 Å]", "Fe1": "3 C (2 at 1.79 and 1 at 1.83 Å) and 7 La at 3.03 to 3.42 Å [FeC₃ trigonal plane]", "Fe2": "3 C (1 at 1.85, 1 at 1.87 and 1 at 1.92 Å), 1 Fe at 2.49 Å and 5 La (1 at 3.19, 2 at 3.28 and 2 at 3.39 Å)", "C1 and C5": "2 Fe at 1.79 to 1.87 Å (172 to 180° apart) and 4 La at 2.69 to 2.75 Å", "C2": "1 C at 1.32 Å and 5 La at 2.61 to 2.74 Å", "C3": "1 C at 1.32 Å, 1 Fe at 1.79 Å (C–C–Fe 164°) and 4 La (1 at 2.63, 2 at 2.87 and 1 at 3.13 Å)", "C4": "2 Fe at 1.85 and 1.92 Å (83° apart) and 4 La (1 at 2.71, 2 at 2.74 and 1 at 2.78 Å)"}, "lowest_mixture_of_other_formulas": [{"formula": "LaC", "space_group": "P-1", "share_of_atoms": 0.433, "formation_energy_eV_per_atom": -0.287, "structure_is_from": "Alexandria"}, {"formula": "La4C7", "space_group": "P2_1/c", "share_of_atoms": 0.367, "formation_energy_eV_per_atom": -0.325, "structure_is_by_analogy": true}, {"formula": "Fe", "share_of_atoms": 0.2}], "energy_above_that_mixture_meV_per_atom": -9}, "notes_on_the_results": {"notes": ["Through its 4 to 8 C, each La shares faces with 0 to 2 La, edges with 2 to 8 La and 0 to 3 Fe, and corners with 4 to 6 La and 3 to 6 Fe. Through its 3 C, Fe1 shares edges with 3 La, and corners with 6 La and 2 Fe (Fe–C–Fe 172 to 180°). Through its 3 C, Fe2 shares edges with 1 La and 1 Fe, and corners with 10 La and 1 Fe (Fe–C–Fe 172°).", "The relaxed crystal is itself among the listed phases, one built by analogy with a form of La₇Os₄C₉.", "It has no gap, as the valence and conduction bands overlap, by at least 0.56 eV."]}, "run_times": {"relaxation_and_ground_state": ["The learned potential PET-OMat, first guess at the structure, which DFT may not use (20 atoms): 10 s on 4 vCPUs (AMD EPYC).", "r²SCAN single point, 2 runs (20 atoms, 30 k-points, spin-polarised): 59 s to 1.7 min each on 4 vCPUs (AMD EPYC).", "r²SCAN single point, 2 runs (20 atoms, spin-polarised, light settings): 6.0 min (128 k-points) and 6.6 min (160 k-points) on 16 vCPUs (AMD EPYC).", "r²SCAN relaxation, 4 runs (20 atoms, spin-polarised): from 61 s to 77 s (both of those: 128 k-points, 6 steps) on 16 vCPUs (AMD EPYC), summing to 4.6 min.", "r²SCAN single point, 36 runs: from 9 s (20 atoms, 128 k-points, light settings) to 91 s (20 atoms, 288 k-points, spin-polarised) on 16 vCPUs, summing to 25 min.", "r²SCAN single point with band energies, 3 runs (20 atoms, 288 k-points, spin-polarised): from 87 s (bands at 38 k-points) to 3.3 min (bands at 218 k-points) on 16 vCPUs (AMD EPYC), summing to 6.2 min.", "Together these used 13 vCPU-hours."]}}